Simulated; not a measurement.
{"formula": "Sr2MoO5", "space_group": "C2/m", "property": "orbital make-up of the electronic states", "method": {"name": "r²SCAN, with Löwdin's projections of the states", "program": "our DFT code", "known_error": "In our tests on 61 crystals, our DFT code and VASP agreed within 0.05 eV on a centre and 1 point on a share nine times in ten, but another choice of orbitals often changes a share by 10 to 60% of itself, and typically moves a centre by 0.1 eV, or by 0.3 for an early metal's d and 0.7 for a metal's p."}, "notes": ["Our DFT code projects the states on free atoms' orbitals, made orthogonal by Löwdin's method, and our own script averages over energy, so counts and shares are approximate.", "A shell's centre is the mean energy of the middle 80% of its filled states, over all its element's atoms, and its marks are the means around their 10% and 90% points. Its count includes its share of the bonds, so a formally empty shell has one too.", "What a shell has below the lowest energy that is counted, as in the 2s bands of N, O and F, is left out, so its count can be short.", "Energies are from the valence-band top, and states are counted down to −12 eV. A shell may have gaps between its marks, so its centre is a mean and needn't be a level. Weight in a distant band can pull a mark far out, and the centre too.", "The shares of the highest filled and the lowest empty state are means over any states that are degenerate with them. Those within 0.3 eV can differ, since a flatter band nearby can outweigh that state.", "The rest of the states lies in shells that aren't named, such as most elements' outer s, or in no orbital, as between the atoms. Most metals' empty p shells aren't projected on, so their neighbours' counts and shares take in part of that weight.", "The empty d shell of Sr is projected on for the shares, and not for the counts.", "The d shell of Sr is wide enough to take in part of the neighbours' states, so its weight in the filled states can be too high.", "The remaining notes are on the crystal's structure and ground state.", "The gap in r²SCAN is typically 20 to 30% too narrow, by our tests."], "structure": {"cell": {"a": 12.804, "b": 6.068, "c": 7.464, "beta": 108.53}, "sites": [["Sr", "4i", 0.015, 0, 0.7727], ["Sr", "4i", 0.3548, 0, 0.9029], ["Mo", "4i", 0.3154, 0, 0.3677], ["O", "4g", 0, 0.2458, 0], ["O", "4i", 0.1859, 0, 0.4019], ["O", "4i", 0.4146, 0, 0.5932], ["O", "8j", 0.1757, 0.2664, 0.7727]], "relaxed_in": "r²SCAN", "starting_structure": "a calculated one from the Open Quantum Materials Database"}, "values": {"filled_shells": {"Mo 4d": {"electrons_per_atom": 3.4, "centre_eV": -5.3, "lower_mark_eV": -5.7, "upper_mark_eV": -5.0}, "O 2p": {"electrons_per_atom": 5.0, "centre_eV": -3.01, "lower_mark_eV": -5.4, "upper_mark_eV": -0.6}}, "shares_within_0.3_eV_of_the_valence_band_top_percent": {"O 2p": 87, "Sr 4d": 10, "the rest": 3}, "shares_within_0.3_eV_of_the_conduction_band_bottom_percent": {"Mo 4d": 56, "O 2p": 35, "Sr 4d": 4, "the rest": 6}, "shares_of_the_highest_filled_state_percent": {"O 2p": 89, "Sr 4d": 9, "the rest": 2}, "shares_of_the_lowest_empty_state_percent": {"Mo 4d": 58, "O 2p": 32, "Sr 4d": 7, "the rest": 3}}, "ground_state": {"method": "r²SCAN", "program": "our DFT code", "energy_above_hull_meV_per_atom": 93, "magnetic_order": "none"}, "run_times": {"this_property": ["Our DFT code, r²SCAN single point with density of states, 2 runs (16 atoms, 100 k-points, 800-point k-mesh for the density of states): 33 s each on 16 vCPUs (AMD EPYC).", "Of these, the runs added for the analysis of the shells (methods run: r²SCAN) used 8.8 vCPU-minutes.", "Of these, the runs added for the analysis of the band edges (methods run: r²SCAN) used 8.8 vCPU-minutes.", "A calculation may also rest on runs that weren't added for it."]}}